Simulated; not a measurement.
{"compound": "Cr(hmds)2(tmeda)", "formula": "C18H52CrN4Si4", "g_per_mol": 489.0, "ligands_with_charges_guessed_from_their_bond_lengths": {"hmds": "C[Si](C)(C)[N-][Si](C)(C)C, bound by 1 N", "tmeda": "CN(C)CCN(C)C, bound by 2 N"}, "crystal": "The start is a measured structure (at 100 K, König et al., 2014, doi:10.1021/ic5002682; COD 4338217). As it's used here, it's in C2/c and is made of molecules, with 4 C18H52CrN4Si4 in a primitive cell.", "method": "Plane-wave PAW DFT in VASP 6.6.1, at 520 eV, without spin–orbit coupling. rev-vdW-DF2 relaxed the crystal, with its cell and in its starting symmetry unless a mode at Γ proved clearly unstable, and the free molecule. r²SCAN-D4, r²SCAN+rVV10 and, in all but the dearest crystals, PBE0-D4 are single points on those structures. The compound is taken to stay this crystal and to evaporate whole: melting, other crystal forms, the loss of a ligand and decomposition weren't calculated, so a value doesn't show that it can be sublimed. Each molecule is in a cube that keeps it over 9 Å from its images, with a dipole correction. The crystal's k-mesh is 2×2×1 for its energies, in a primitive cell of 8.6×9.6×38.1 Å, and repeats over at least 10.5 Å for its relaxation. This crystal has no PBE0-D4, as it would probably have taken over 10 hours on the one machine of 32 CPUs that a run has. No larger or smaller molecule was tried in the vapour. Its vibrations weren't calculated, so it has no vapour pressure, and the crystal's stability is untested.", "known_errors": ["In a check against measurements, rev-vdW-DF2 met our marks for enthalpies and temperatures, but missed our mark for changes between like compounds. They're mostly halides, carbonyls, cyclopentadienyls and β-diketonates, with no amide or alkoxide. Some vibrations, single points and gases' shapes were redone after its first scores.", "On 69 measured crystals the enthalpy's mean error was 13% in rev-vdW-DF2, 13% in r²SCAN-D4, 19% in r²SCAN+rVV10 and 11% in PBE0-D4, with biases of +8%, +3%, +17% and +3%. Part of that is the measurements', as two of one compound differ by 13% on average, in the 39 that have several. In rev-vdW-DF2 the change between 92 like pairs was off by 14 kJ/mol (81% of its mean size), with the right sign in 40 of the 53 changes of 10 kJ/mol or more.", "On 29, the kelvins at which a measured pressure is reached were off by 8%, 12%, 8% and 12%, in that order of methods, and the pressures by a mean 1.0, 1.6, 1.0 and 1.7 powers of ten. For the 16 metal-organics, hypothetical packings included, log10 of the calculated pressure over the measured one averaged +1.2, +1.9, +0.1 and +2.4, and 9 M(acac)3's entropies of sublimation were 12 to 20% too high, which r²SCAN+rVV10's high enthalpies offset.", "Hypothetical packings were off by 24% in 25 enthalpies and 15% in 6 temperatures, in rev-vdW-DF2. The worst temperature, ZrBr4's, was off by -44%.", "A second DFT program, our DFT code, repeated 44 early crystals' static energies on the same structures. It differed by a mean 1.5% in r²SCAN+rVV10, but was always lower in rev-vdW-DF2: by 4 to 7% for compounds with carbon, and by up to 18% for halides.", "In small crystals, 680 eV (six tested) or finer grids (five) moved the static energies by 0.6% at most. Another 3 Å on the least vacuum and the mesh's least repeat (eleven) moved them by up to 0.3%, or 2% in SbI3. A larger cell for the vibrations moved six crystals' entropies by up to 1.6%, and their lowest optical modes by up to 7%, but in 39 whose first cell had forces of over 0.04 eV/Å it moved the entropy by up to 6%, and in 17 of those a low mode by 10 to 58%. ", "For a random 30 early molecules of over 35 atoms, a longer search of the gas's shapes, from another seed, gained at most 0.6 kJ/mol (0.3% of the static energy). "], "spin": {"net_unpaired_electrons": "4", "about": "The lowest that was found in r²SCAN, for the molecule in its starting shape. It's held in both phases, with the crystal's molecules parallel.", "others_in_kJ_per_mol_above_it": {"2": 107, "0": 324}}, "sublimation": [{"change": "Cr(hmds)2(tmeda), crystal → Cr(hmds)2(tmeda), gas", "static_energy_kJ_per_mol": {"rev-vdW-DF2": 155.8, "r²SCAN-D4": 140.5, "r²SCAN+rVV10": 158.9, "range": "18.4 kJ/mol, 12% of their mean size"}, "enthalpy_at_298_K_kJ_per_mol_guessed_as_2RT_less": {"rev-vdW-DF2": 150.8, "r²SCAN-D4": 135.6, "r²SCAN+rVV10": 154.0, "range": "18.4 kJ/mol, 13% of their mean size"}}], "parts_of_the_first_static_energy_kJ_per_mol": {"parting_the_rigid_molecules_in_rev-vdW-DF2": 162.0, "their_relaxing_in_the_gas_in_rev-vdW-DF2": -6.2, "the_D4_term_of_r²SCAN-D4": 92.9}, "in_rev-vdW-DF2": {"mean_bonds_Å": {"measured": {"Cr–N": 2.17}, "relaxed_crystal": {"Cr–N": 2.151}, "gas": {"Cr–N": 2.164}}, "crystal": {"density_g_per_cm3": 1.154, "short_contacts_between_molecules_Å": {"H···H": 2.17, "C···H": 2.79, "C···C": 3.59}, "space_group": "C2/c", "hall_symbol": "-C 2yc", "cell_Å_and_degrees": [17.26, 8.57, 38.079, 90.0, 92.099, 90.0], "fractional_sites": "Cr 0.7314 0.1167 0.8733; Si 0.6062 0.9391 0.8176; Si 0.6451 0.2715 0.8052; Si 0.6771 0.9568 0.9458; Si 0.5879 0.2346 0.9221; N 0.6563 0.1054 0.8306; N 0.6657 0.1111 0.9167; N 0.8322 0.0330 0.8419; N 0.8302 0.2349 0.9031; C 0.8356 0.0919 0.8054; C 0.8276 0.8603 0.8404; C 0.8593 0.1640 0.9365; C 0.8052 0.3953 0.9115; C 0.9041 0.0808 0.8618; C 0.8934 0.2406 0.8777; C 0.6099 0.7885 0.8535; C 0.6431 0.8399 0.7768; C 0.9994 0.4686 0.8055; C 0.5468 0.3684 0.8084; C 0.6531 0.2340 0.7564; C 0.7171 0.4333 0.8164; C 0.7490 0.8047 0.9313; C 0.7128 0.0187 0.9918; C 0.5851 0.8419 0.9536; C 0.5644 0.2695 0.9699; C 0.6034 0.4386 0.9051; C 0.9955 0.6597 0.8997; H 0.8849 0.0378 0.7921; H 0.7809 0.0645 0.7912; H 0.8439 0.2189 0.8054; H 0.7752 0.8260 0.8252; H 0.8247 0.8130 0.8672; H 0.8787 0.8105 0.8278; H 0.9067 0.2357 0.9484; H 0.8815 0.0456 0.9322; H 0.8115 0.1579 0.9546; H 0.7589 0.3891 0.9304; H 0.7832 0.4540 0.8874; H 0.8542 0.4639 0.9230; H 0.9164 0.9938 0.8825; H 0.9541 0.0800 0.8445; H 0.9480 0.2824 0.8907; H 0.8770 0.3261 0.8571; H 0.6690 0.7447 0.8591; H 0.5740 0.6867 0.8459; H 0.5884 0.8376 0.8780; H 0.6347 0.9129 0.7531; H 0.6100 0.7309 0.7721; H 0.7049 0.8083 0.7789; H 0.9663 0.5216 0.8266; H 0.9733 0.3538 0.7990; H 0.9912 0.5419 0.7818; H 0.5004 0.2982 0.7956; H 0.5319 0.3854 0.8360; H 0.5468 0.4839 0.7954; H 0.7057 0.1695 0.7496; H 0.6538 0.3469 0.7425; H 0.6028 0.1681 0.7457; H 0.7108 0.4801 0.8431; H 0.7043 0.5307 0.7981; H 0.7782 0.4018 0.8133; H 0.7288 0.7427 0.9074; H 0.7556 0.7173 0.9526; H 0.8073 0.8519 0.9270; H 0.7118 0.1462 0.9953; H 0.7725 0.9780 0.9980; H 0.6753 0.9681 0.0118; H 0.5386 0.9156 0.9639; H 0.5978 0.7501 0.9735; H 0.5621 0.7831 0.9297; H 0.5524 0.1631 0.9850; H 0.5123 0.3444 0.9708; H 0.6121 0.3324 0.9837; H 0.6451 0.5047 0.9219; H 0.5481 0.5033 0.9053; H 0.6236 0.4417 0.8781; H 0.9447 0.7310 0.9064; H 0.9838 0.5387 0.9078; H 0.5004 0.1604 0.8709"}, "gas": {"Cr(hmds)2(tmeda)": {"search": "The learned potential OrbMol-v2 relaxed 40 shaken starts, with any groups turned, and no other isomer tried. DFT relaxed the shape that it has in the crystal's start, and the potential's lowest. The second ended lower, by 0.6 kJ/mol.", "ligand_atoms_at_bonding_distance": "Cr has 4 N", "dipole_D_in_r²SCAN": 8.56, "structure_Å": "Cr -0.327 -0.340 -0.561; Si -0.661 2.769 0.632; Si 1.637 2.143 -1.149; Si -1.011 -1.993 2.144; Si 1.821 -1.180 1.753; N 0.205 1.612 -0.329; N 0.214 -1.328 1.115; N -1.766 0.188 -2.285; N -0.352 -2.291 -1.767; C -1.294 1.296 -3.141; C -3.042 0.586 -1.656; C -1.276 -3.348 -1.310; C 1.007 -2.871 -1.755; C -1.970 -1.027 -3.115; C -0.704 -1.861 -3.141; C -1.859 1.934 1.821; C -1.700 3.999 -0.383; C 0.434 3.890 1.698; C 3.169 2.389 -0.065; C 1.435 3.810 -2.037; C 2.149 0.931 -2.530; C -2.763 -1.692 1.478; C -0.862 -3.872 2.411; C -1.048 -1.303 3.911; C 2.319 -2.617 2.888; C 3.153 -1.236 0.405; C 2.043 0.401 2.758; H -0.393 0.988 -3.688; H -2.078 1.579 -3.871; H -1.040 2.153 -2.507; H -2.883 1.489 -1.055; H -3.403 -0.219 -1.000; H -3.813 0.801 -2.424; H -1.203 -4.236 -1.969; H -2.314 -2.996 -1.309; H -1.006 -3.633 -0.288; H 1.739 -2.133 -2.105; H 1.055 -3.764 -2.410; H 1.254 -3.153 -0.724; H -2.798 -1.608 -2.684; H -2.277 -0.752 -4.142; H -0.829 -2.740 -3.807; H 0.134 -1.265 -3.535; H -2.723 1.477 1.315; H -2.255 2.680 2.531; H -1.349 1.150 2.400; H -1.073 4.637 -1.025; H -2.242 4.665 0.311; H -2.457 3.528 -1.030; H 1.038 3.324 2.424; H -0.212 4.580 2.268; H 1.120 4.509 1.098; H 4.003 2.734 -0.701; H 3.003 3.155 0.708; H 3.493 1.471 0.442; H 2.358 4.021 -2.605; H 1.287 4.647 -1.337; H 0.597 3.818 -2.753; H 1.775 1.262 -3.512; H 1.786 -0.096 -2.363; H 3.248 0.875 -2.603; H -2.992 -0.619 1.397; H -3.482 -2.123 2.196; H -2.963 -2.165 0.505; H -0.597 -4.443 1.507; H -1.818 -4.273 2.788; H -0.092 -4.098 3.165; H -0.097 -1.470 4.441; H -1.837 -1.821 4.483; H -1.265 -0.225 3.948; H 2.239 -3.591 2.377; H 1.733 -2.675 3.817; H 3.375 -2.481 3.177; H 3.296 -2.266 0.040; H 4.115 -0.908 0.833; H 2.947 -0.595 -0.463; H 3.086 0.533 3.094; H 1.399 0.385 3.653; H 1.762 1.276 2.157"}}}, "run_times": ["r²SCAN single point on a molecule, to choose its spin, in VASP, 3 runs (79 atoms): 95 to 417 s each on 32 vCPUs (AMD EPYC, Intel Xeon).", "rev-vdW-DF2 relaxation of a crystal and its cell in VASP, 3 runs (316 atoms): 11,592 to 18,517 s each on 32 vCPUs (AMD EPYC, Intel Xeon).", "single points on a crystal, up to r²SCAN+rVV10, in VASP (316 atoms): 12,605 s on 32 vCPUs (AMD EPYC).", "rev-vdW-DF2 single point on a molecule in its crystal's shape, in VASP (79 atoms): 2,800 s on 32 vCPUs (AMD EPYC).", "a search of a molecule's shapes, with the learned potential OrbMol-v2 (79 atoms): 421 s on 8 vCPUs (AMD EPYC).", "rev-vdW-DF2 relaxation of a molecule in VASP, 2 runs (79 atoms): 1,373 to 1,522 s each on 32 vCPUs (AMD EPYC).", "single points on a molecule, up to r²SCAN+rVV10, in VASP (79 atoms): 3,574 s on 32 vCPUs (AMD EPYC).", "single points on a molecule, up to PBE0, in VASP (79 atoms): 5,035 s on 32 vCPUs (AMD EPYC)."]}